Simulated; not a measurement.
{"formula": "MgAg5", "space_group": "P-62m", "property": "orbital make-up of the electronic states", "method": {"name": "r²SCAN, with Löwdin's projections of the states", "program": "our DFT code", "known_error": "In our tests on 61 crystals, our DFT code and VASP agreed within 0.05 eV on a centre and 1 point on a share nine times in ten, but another choice of orbitals often changes a share by 10 to 60% of itself, and typically moves a centre by 0.1 eV, or by 0.3 for an early metal's d and 0.7 for a metal's p."}, "notes": ["Our DFT code projects the states on free atoms' orbitals, made orthogonal by Löwdin's method, and our own script averages over energy, so counts and shares are approximate.", "A shell's centre is the mean energy of the middle 80% of its filled states, over all its element's atoms, and its marks are the means around their 10% and 90% points. Its count includes its share of the bonds, so a formally empty shell has one too.", "Energies are from the Fermi level, and states are counted down to −12 eV. A shell may have gaps between its marks, so its centre is a mean and needn't be a level. Weight in a distant band can pull a mark far out, and the centre too.", "Densities of states are of both spins, and are converged to about 5%, except beside narrow peaks and in dips. Those at the Fermi level are averaged over about 0.1 eV, so beside a steep edge they take in its tail."], "caution": "Some of these results are doubtful; see the notes after them.", "values": {"filled_shells": {"Ag 4d": {"electrons_per_atom": 9.9, "centre_eV": -4.94, "lower_mark_eV": -6.2, "upper_mark_eV": -3.7}}, "states_at_the_fermi_level_per_eV_per_atom": 0.27, "mean_states_per_eV_per_atom_in_ranges_from_the_fermi_level": {"−1.5 to 0 eV": 0.27, "−0.3 to 0 eV": 0.28, "0 to 0.3 eV": 0.27, "0 to 1.5 eV": 0.27}, "shares_at_the_fermi_level_percent": {"Ag 4d": 10, "the rest": 90}, "states_at_the_fermi_level_per_eV_per_atom_of_its_element": {"Ag 4d": 0.033}}, "structure": {"cell": {"a": 5.034, "c": 4.761}, "sites": [["Mg", "1a", 0, 0, 0], ["Ag", "2c", "1/3", "2/3", 0], ["Ag", "3g", 0.3335, 0, 0.5]], "relaxed_in": "r²SCAN", "starting_structure": "a calculated one from the Materials Project"}, "ground_state": {"method": "r²SCAN", "program": "our DFT code", "energy_above_hull_meV_per_atom": 7, "magnetic_order": "none"}, "notes_on_the_results": {"notes": ["Within 1.5 eV of the Fermi level the density of states, per eV and atom and averaged over about 0.1 eV, is highest (0.29) at +1.20 eV. Within 1.5 eV of the Fermi level it is lowest (0.24) at the lower end of that range.", "The rest of the states lies in shells that aren't named, such as most elements' outer s, or in no orbital, as between the atoms. At the Fermi level it is so large that the named shells are a poor description. Most metals' empty p shells aren't projected on, so their neighbours' counts and shares take in part of that weight.", "The remaining notes are on the crystal's structure and ground state.", "Learned potentials relaxed some other structures of this formula and put them higher, and DFT didn't calculate them, so one may still be lower."]}, "run_times": {"this_property": ["Our DFT code, r²SCAN single point with density of states (6 atoms, 8×8×8 k-mesh, 3,150-point k-mesh for the density of states): 25 s on 4 vCPUs (AMD EPYC)."]}}